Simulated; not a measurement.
{"formula": "Y4MgGa12", "space_group": "Im-3m", "property": "relaxed structure and formation energy", "method": {"name": "r²SCAN", "program": "dft", "known_error": "On alloys and other crystals with few anions or none in our tests, it missed measured formation enthalpies by 0.05 eV per atom and volumes by 1.5% on average. Its competing phases and elements may have used any of our builds. Put on one zero, their energies agreed within 0.13 meV per atom in nine of ten, but about one magnetic run in fifty ended in another state."}, "notes": ["A learned potential took the relaxation's first steps, and DFT finished it. No distortion of lower symmetry was looked for, except any that an order of spins or orbitals brings, so the crystal may be unstable against one.", "The hull is built from a list of measured and predicted phases of these elements, in the same method. Most of those were relaxed by a learned potential and then loosely by DFT, which in a few left the potential's cell as it was.", "In our tests the cohesive energies of 22 transition metals missed by 0.4 eV per atom on average, and a compound carries its elements' errors in proportion.", "The states at the Fermi level are averaged over about 0.1 eV.", "A label such as Ga1 counts that element's sites, in the structure's order.", "The formation energy is relative to hcp Y (ferromagnetic in r²SCAN, unlike the real metal; the moments lower that metal by about 40 meV per Y atom), hcp Mg and α-Ga.", "Our list of phases has no other structure of this formula, so none was compared."], "values": {"formation_energy_eV_per_atom": -0.532, "energy_above_hull_meV_per_atom": 46, "cohesive_energy_eV_per_atom": 3.61, "band_gap_eV": 0.0, "states_at_fermi_level_per_eV_per_atom": 0.43, "unenhanced_sommerfeld_coefficient_mJ_per_K2_per_mol_of_atoms": 1.02, "density_g_per_cm3": 6.12, "volume_Å3_per_atom": 19.41, "magnetic_order": "none", "dimensions_of_bonding": 3, "is_polar": false, "nearest_neighbours_Å": {"Ga–Ga": 2.7, "Mg–Ga": 2.75, "Y–Ga": 3.08}, "neighbours": {"Y": "12 Ga (6 at 3.08 and 6 at 3.13 Å) [distorted cuboctahedron]", "Mg": "6 Ga at 2.75 Å [octahedron]", "Ga1": "8 Ga (4 at 2.70 and 4 at 3.08 Å) and 4 Y at 3.08 Å [distorted cuboctahedron]", "Ga2": "4 Ga at 2.70 Å, 1 Mg at 2.75 Å and 4 Y at 3.13 Å"}, "shortest_distances_of_other_pairs_Å": {"Y–Mg": 3.77}, "lowest_mixture_of_other_formulas": [{"formula": "Y2Ga5", "space_group": "C2/m", "share_of_atoms": 0.618, "formation_energy_eV_per_atom": -0.669, "structure_is_by_analogy": true}, {"formula": "Mg2Ga5", "space_group": "I4/mmm", "share_of_atoms": 0.206, "formation_energy_eV_per_atom": -0.137, "structure_is_from": "the Materials Project"}, {"formula": "YGa2", "space_group": "P6/mmm", "share_of_atoms": 0.176, "formation_energy_eV_per_atom": -0.773, "structure_is_from": "the Materials Project"}], "energy_above_that_mixture_meV_per_atom": 46}, "structure": {"cell": {"a": 8.706}, "sites": [["Y", "8c", 0.25, 0.25, 0.25], ["Mg", "2a", 0, 0, 0], ["Ga", "12d", 0.25, 0, 0.5], ["Ga", "12e", 0.316, 0, 0]], "relaxed_in": "r²SCAN", "before_relaxation": {"source": "a calculated one from the Alexandria database", "space_group": "Im-3m", "cell": {"a": 8.764}, "sites": [["Y", "8c", 0.25, 0.25, 0.25], ["Mg", "2a", 0, 0, 0], ["Ga", "12d", 0.25, 0, 0.5], ["Ga", "12e", 0.3111, 0, 0]]}}, "notes_on_the_results": {"notes": ["The relaxed crystal is itself among the listed phases, one from Alexandria.", "No lower state came from starting with parallel or opposed spins."]}, "run_times": {"relaxation_and_ground_state": ["The learned potential PET-MAD, first guess at the structure, which DFT may not use (17 atoms): 12 s on 4 vCPUs (AMD EPYC).", "r²SCAN single point, 9 runs: from 7 s (17 atoms, 3×3×3 k-mesh, spin-polarised) to 46 s (34 atoms, 54 k-points, spin-polarised, light settings) on 4 vCPUs, summing to 2.6 min.", "r²SCAN relaxation (17 atoms, 5×5×5 k-mesh, 4 steps): 13 s on 4 vCPUs (Intel Xeon 6975P-C).", "r²SCAN single point with band energies (17 atoms, 6×6×6 k-mesh, bands at 47 k-points): 54 s on 4 vCPUs (Intel Xeon Platinum 8259CL).", "Together these used 16 vCPU-minutes."]}}